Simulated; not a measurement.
{"step": "Al(C2H5)2(dmap)* → Al(C2H5)(dmap)* + C2H5*", "abbreviations": {"dmap": "1-dimethylamino-2-propoxide, C5H12NO"}, "face": "η₂-CuAl(001)", "about": "Part of a network of reactions for the thermal atomic layer deposition of CuAl on itself. The slab was cut from the crystal at rev-vdW-DF2's lattice (a = 12.064, b = 4.085, c = 6.914 Å), and is 11.3 Å thick, with its lowest 70% of atoms held and Al and Cu outermost. That cell is monoclinic, with β = 124.9°. In rev-vdW-DF2 it had the lowest surface energy of 43 endings of 6 low-index faces that aren't polar, each in its smallest cell, at chemical potentials midway between those of the film's equilibria with its two neighbouring solids. In rev-vdW-DF2's tests of this slab with Cl, CO and an adatom, a finer k-mesh than the energies' moved an energy of adsorption by up to 0.02 eV (1.6%), a wider cell (where the site was the same) by 0.01 eV (1.1%), and more held layers by 0.05 eV (3.6%), where the percentages are of those energies' mean size. The film is taken to be this form of the crystal, though it may grow in another, or be amorphous.", "method": "Plane-wave PAW DFT in our DFT code. rev-vdW-DF2 made the structures and vibrations, from starts that learned potentials proposed, and r²SCAN+rVV10, optB88-vdW and RPBE are single points on those structures. optB88-vdW is close kin to rev-vdW-DF2, so their agreement shows little, and RPBE has no dispersion, so it binds large fragments too weakly. A star marks what is adsorbed. Each fragment is alone in its cell on a clean face, where a film that grows is crowded and rough. Energies are electronic, with no zero-point energy unless they say so. The slab is Al72Cu66, with its lowest 96 atoms held, in a cell of 1.48 nm² by 30 Å, with a dipole correction. Its k-mesh is 2×2 shifted for structures and 3×3 shifted for energies, which are extrapolated from a Gaussian smearing of 0.2 eV. Each energy had a search for lower electronic states. rev-vdW-DF2's also tested for a magnet, and the other methods have spin only where it found one. Wavenumbers are with the slab held still, so by the reduced mass the stretch of a bond to one of its atoms is too low, by up to about half where that atom is much the lighter. Reactants and products are each at their lowest found, and apart, from runs that aren't among those timed here. Free molecules and solids were relaxed in rev-vdW-DF2 too, in cells and meshes of their own, and each method has one cutoff for them and the slab. Atoms count as bonded within 1.22 times the sum of their covalent radii plus 0.1 Å, and hollows of different stacking aren't told apart.", "search": "The learned potential PET-MAD began 18 scans and 40 guesses with the bonds half made, and refined the lowest, which it also tried at 24 other places. Another learned potential climbed from 32 copies of the lowest tops. A second search began from a low pose of Al(C2H5)2(dmap)* that DFT had relaxed, and DFT also tried pulling that apart. DFT tried 3 of the lowest paths, and a lower one may exist. Moves between sites and conformers are taken to be faster than the step. One calculator jumped between all these structures, which is the likely cause of any warning on its trajectory's energy.", "known_errors": ["Against 15 barriers of small molecules on Ru, Rh, Ir and NiAl, derived from measurements (three are those of functionals that match molecular beams, one of them RPBE), the mean absolute error was 0.41 eV (46% of the mean size) in rev-vdW-DF2, 0.50 (55%) in r²SCAN+rVV10, 0.35 (39%) in optB88-vdW and 0.16 (18%) in RPBE. On average rev-vdW-DF2 put the 7 from the gas 0.56 eV (77%) too low, the 5 splittings on the surface 0.29 eV (31%) too low and the 3 recombinations 0.28 eV (22%) too high. In rev-vdW-DF2, 29 differences between them of over 0.2 eV (0.87 on average) were 58% off, and 86% had the right sign. So rev-vdW-DF2 missed our pass mark (0.2 eV and 25%, with differences under 50% off and 85% right in sign). RPBE met it. Trends between faces are barely tested. No measured case had a halogen, a precursor or a large ligand, or was on Mo or a silicide.", "In all 26 whole reactions that were checked against tabulated enthalpies (of metal halides, carbonyls and RuO₄), all four methods put the way from the gaseous precursor to the film too far uphill, by a mean 1.6 to 1.9 eV a molecule (47% to 57% of the mean size). Their spread doesn't show this error, and how it's shared among the steps is unknown.", "A random 162 steps were searched again on PET-MAD alone, about three times as hard and from another seed. In rev-vdW-DF2 its top was over 0.1 eV lower (about 14% of a typical barrier) in 24, and that much higher in 11. Only 10 of the lower ones were converged saddles that lead to the products, and those were at most 0.5 eV lower.", "As a test of the program alone, VASP made r²SCAN+rVV10 single points on the same structures for 1099 steps of smaller fragments without spin. Its barriers differed from our DFT code's by a mean 0.004 eV (0.6% of their mean size), and by at most 0.03."], "outcome": "The top is a saddle that was converged on DFT's forces, with a negative curvature along its mode. DFT relaxations from its two sides gave the structures before and after it. Those could stop at 0.05 eV/Å, so either may be a shelf and no true minimum.", "top_above_the_reactants_eV": {"rev-vdW-DF2": 0.51, "r²SCAN+rVV10": 0.62, "optB88-vdW": 0.48, "RPBE": 0.39, "range": "0.23 eV, 46% of their mean size (0.14 eV without RPBE)"}, "top_above_the_free_molecule_eV": {"rev-vdW-DF2": -1.6, "r²SCAN+rVV10": -1.75, "optB88-vdW": -1.75, "RPBE": 0.1, "range": "1.85 eV, 142% of their mean size (0.15 eV without RPBE)", "signs": "differ, but only by RPBE's"}, "reaction_energy_eV": {"rev-vdW-DF2": -0.25, "r²SCAN+rVV10": -0.06, "optB88-vdW": -0.32, "RPBE": -0.53, "range": "0.47 eV, 162% of their mean size (0.26 eV without RPBE)", "signs": "agree"}, "rates": {"about": "By transition-state theory, at kT/h over the highest in free energy of the top and the two sides, with no tunnelling, diffusion or count of equivalent paths. Where two fragments meet, a constant is per site, and is to be multiplied by both coverages. The adsorbate's atoms vibrate harmonically on a rigid slab, with imaginary modes and those under 50 cm⁻¹ raised to that, which understates the entropy of what is loosely bound.", "°C": [200, 300, 400], "forward": {"rev-vdW-DF2_zero_point_change_to_the_top_eV": -0.02, "rev-vdW-DF2_prefactor_over_the_top_at_300_°C_per_s": "1.4e+13", "log10_rate_constant_per_s": {"rev-vdW-DF2": [7.9, 8.9, 9.5], "r²SCAN+rVV10": [6.7, 7.9, 8.7], "optB88-vdW": [8.2, 9.1, 9.7], "RPBE": [9.2, 10.0, 10.5], "range": [2.5, 2.1, 1.8], "range_without_RPBE": [1.5, 1.2, 1.0]}}, "backward": {"rev-vdW-DF2_zero_point_change_to_the_top_eV": -0.01, "rev-vdW-DF2_prefactor_over_the_top_at_300_°C_per_s": "2.2e+12", "log10_rate_constant_per_s": {"rev-vdW-DF2": [4.4, 5.8, 6.8], "r²SCAN+rVV10": [5.1, 6.4, 7.3], "optB88-vdW": [3.9, 5.4, 6.4], "RPBE": [2.7, 4.4, 5.6], "range": [2.4, 2.0, 1.7], "range_without_RPBE": [1.2, 1.0, 0.9]}}, "from_the_gas": {"about": "Of an ideal gas that is trapped at every collision, and then either leaves or takes this step, on 15 sites a nm².", "collisions_per_site_and_s_at_10_Pa": [5900.0, 5400.0, 4900.0], "log10_chance_per_collision": {"rev-vdW-DF2": [0.0, 0.0, 0.0], "r²SCAN+rVV10": [0.0, 0.0, 0.0], "optB88-vdW": [0.0, 0.0, 0.0], "RPBE": [-7.6, -7.2, -7.0], "range": [7.6, 7.2, 7.0], "range_without_RPBE": [0.0, 0.0, 0.0]}}}, "in_rev-vdW-DF2": {"apart": {"Al(C2H5)2(dmap)*": "Al to 2 Al and 1 Cu; C to 1 Al; O to 1 Al; N to 1 Al", "Al(C2H5)(dmap)*": "Al to 2 Al; O to 1 Al", "C2H5*": "C to 1 Al"}, "along_the_path": {"before": {"eV_against_the_top_on_the_structures_mesh": -0.08, "parting_Al1–C2_Å": 2.2, "bonded": "Al to 2 Al and 1 Cu; C to 1 Al; O to 1 Al"}, "top": {"eV_against_the_top_on_the_structures_mesh": 0.0, "parting_Al1–C2_Å": 2.59, "bonded": "Al to 2 Al and 1 Cu; C to 1 Al; O to 1 Al"}, "after": {"eV_against_the_top_on_the_structures_mesh": -0.1, "parting_Al1–C2_Å": 3.47, "bonded": "Al to 1 Al and 1 Cu; C to 1 Al; O to 1 Al"}}, "at_the_top": {"bonds_to_the_slab_Å": {"Al1–Cu(s)": [2.43], "Al1–Al(s)": [2.91, 2.93], "C2–Al(s)": [2.08], "O22–Al(s)": [1.9]}, "own_bonds_Å": {"C2–C5": 1.53, "Al1–C9": 1.99, "C9–C12": 1.53, "C16–C20": 1.52, "Al1–O22": 1.87, "C20–O22": 1.45, "C20–C23": 1.53, "C23–N26": 1.46, "N26–C27": 1.47, "N26–C31": 1.47}, "bader_charge_e": -0.45, "bader_charges_e": {"Al1": 2.07, "C2": -0.72, "C5": 0.02, "C9": -0.63, "C12": 0.03, "C16": 0.01, "C20": 0.46, "O22": -1.45, "C23": 0.33, "N26": -1.0, "C27": 0.32, "C31": 0.3}, "work_function_eV": {"clean": 4.1, "with_it": 3.18}, "d_band_centre_of_the_bonded_atoms_when_clean_eV": -3.42, "largest_move_of_a_slab_atom_Å": 0.48, "wavenumbers_cm-1": "36i 42 55 56 67 79 84 102 124 130 140 155 162 171 180 202 212 218 224 238 257 261 270 311 319 395 411 417 444 487 492 540 570 600 623 827 839 862 902 910 919 929 931 977 987 1020 1027 1039 1073 1082 1117 1150 1155 1159 1184 1188 1221 1250 1264 1302 1326 1352 1354 1358 1362 1386 1394 1402 1418 1422 1427 1430 1431 1432 1434 1437 1442 1447 1452 1460 2850 2863 2866 2876 2878 2883 2899 2904 2907 2932 2952 2953 2959 2960 2972 2975 2984 2988 3002 3007 3013 3037", "structure_Å": "Al1 0.00 0.00 2.22; C2 0.31 2.57 2.27; H3 0.82 1.85 2.95; H4 1.13 3.29 2.09; C5 -0.84 3.23 3.03; H6 -1.69 2.55 3.17; H7 -0.53 3.59 4.03; H8 -1.23 4.10 2.47; C9 -1.23 -0.25 3.76; H10 -1.10 0.58 4.48; H11 -0.90 -1.16 4.29; C12 -2.71 -0.39 3.40; H13 -3.35 -0.57 4.28; H14 -2.89 -1.22 2.69; H15 -3.10 0.52 2.91; C16 1.97 -3.34 3.16; H17 2.67 -3.74 3.91; H18 0.94 -3.48 3.53; H19 2.08 -3.91 2.23; C20 2.25 -1.86 2.93; H21 3.27 -1.75 2.50; O22 1.33 -1.29 1.98; C23 2.15 -1.09 4.25; H24 1.26 -1.44 4.80; H25 3.04 -1.33 4.87; N26 2.00 0.34 4.03; C27 1.66 1.03 5.28; H28 0.75 0.58 5.72; H29 2.48 0.95 6.02; H30 1.47 2.09 5.08; C31 3.23 0.92 3.47; H32 3.08 2.00 3.28; H33 3.48 0.44 2.51; H34 4.09 0.80 4.16; Al(s) -0.12 2.18 0.28; Al(s) 1.16 -1.68 0.12; Cu(s) -0.90 -0.21 -0.03"}}, "notes": ["Whatever has over nine atoms other than H is in a wider cell than the rest. Each energy is taken against its own cell's clean slab.", "No barrier was sought between the gas and its adsorbed state."], "run_times": ["a search for a fragment's poses with the learned potential PET-MAD (172 atoms): 1,946 s on 16 vCPUs (AMD EPYC).", "a search for a step's saddles with the learned potential PET-MAD, 2 runs (172 atoms): 2,573 to 3,955 s each on 16 vCPUs (AMD EPYC).", "rev-vdW-DF2 search for a saddle and its ends in our DFT code, with the learned potential PET-MAD choosing the steps, 4 runs (172 atoms): 1,025 to 2,964 s each on 16 vCPUs (AMD EPYC, Intel Xeon).", "rev-vdW-DF2 relaxation of a slab in our DFT code (138 atoms): 83 s on 16 vCPUs (AMD EPYC).", "rev-vdW-DF2 single point on a slab in our DFT code, with a search for lower electronic states, 3 runs (138 to 172 atoms): 58 to 892 s each on 16 vCPUs (AMD EPYC, Intel Xeon).", "r²SCAN+rVV10 single point on a slab in our DFT code, with a search for lower electronic states, 2 runs (138 to 172 atoms): 311 to 472 s each on 16 vCPUs (AMD EPYC, Intel Xeon).", "optB88-vdW single point on a slab in our DFT code, with a search for lower electronic states, 2 runs (138 to 172 atoms): 128 to 238 s each on 16 vCPUs (AMD EPYC, Intel Xeon).", "RPBE single point on a slab in our DFT code, with a search for lower electronic states, 2 runs (138 to 172 atoms): 142 to 166 s each on 16 vCPUs (AMD EPYC, Intel Xeon).", "searches for saddles and their ends with a learned potential, and not DFT (172 atoms): 18 s on one shared H100.", "rev-vdW-DF2 force constants of an adsorbate by finite differences in our DFT code, 6 runs (172 atoms): 1,099 to 5,159 s each on 16 vCPUs (AMD EPYC, Intel Xeon)."]}